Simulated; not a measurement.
{"formula": "TiV2O7", "space_group": "Pa-3", "property": "shifts of the vibrations at Γ with pressure", "method": {"name": "harmonic modes at Γ, from force constants by perturbation theory in r²SCAN, in cells with 2% less and more volume, with the shape and atoms relaxed", "program": "The DFT code, with our own scripts for the modes and their slopes", "known_error": "In our tests on 14 insulators without moments, half of 62 measured slopes, all under 10 cm⁻¹ per GPa, were met within 0.4, and nine in ten within 1.1."}, "notes": ["A Grüneisen parameter is −d ln ν/d ln V, and a slope is that times the frequency over the bulk modulus, both at zero pressure and 0 K.", "In our tests, two codes' Grüneisen parameters differed by up to 0.15 for lines above 170 cm⁻¹, and mostly by up to 0.4 for those from 90 to 150, and none under 90 was compared. For a line near 90 cm⁻¹ that pressure softens fast, they were −5.9 and −4.4.", "Polar modes are taken at their transverse frequencies.", "The remaining notes are on the crystal's structure and ground state.", "In our tests on thirteen oxides of pentavalent V, the gap in r²SCAN was from 13% narrower than the measured one to 30% wider, and more often wider."], "caution": "Some of these results are doubtful; see the notes after them.", "structure": {"cell": {"a": 8.566}, "sites": [["Ti", "4a", 0, 0, 0], ["V", "8c", 0.3812, 0.3812, 0.3812], ["O", "4b", 0.5, 0.5, 0.5], ["O", "24d", 0.0643, 0.6933, 0.4013]], "relaxed_in": "r²SCAN", "starting_structure": "a calculated one from the Materials Project"}, "values": {"highest_mode_slope_cm-1_per_GPa": 8.5, "highest_mode_gruneisen_parameter": 0.55, "least_gruneisen_parameter_of_modes_from_50_cm-1": null, "modes": [{"frequency_cm-1": 67, "symmetry": "Tu", "allowed_in": "infrared", "gruneisen_parameter": -2.3, "slope_cm-1_per_GPa": -2.2, "kinetic_energy_and_motion": "O 50%, V 32%, Ti 18%"}, {"frequency_cm-1": 67, "symmetry": "Eu", "allowed_in": "neither Raman nor infrared", "gruneisen_parameter": -3.3, "slope_cm-1_per_GPa": -3.3, "kinetic_energy_and_motion": "O 65%, V 20%, Ti 15%"}, {"frequency_cm-1": 69, "symmetry": "Au", "allowed_in": "neither Raman nor infrared", "gruneisen_parameter": -4.1, "slope_cm-1_per_GPa": -4.2, "kinetic_energy_and_motion": "O 54%, V 35%; shifts V₂O₇ groups"}, {"frequency_cm-1": 89, "symmetry": "Tu", "allowed_in": "infrared", "gruneisen_parameter": -2.0, "slope_cm-1_per_GPa": -2.6, "kinetic_energy_and_motion": "O 65%, V 29%"}, {"frequency_cm-1": 104, "symmetry": "Au", "allowed_in": "neither Raman nor infrared", "gruneisen_parameter": -6.4, "slope_cm-1_per_GPa": -9.8, "kinetic_energy_and_motion": "O 75%, V 20%; bends V₂O₇ groups"}, {"frequency_cm-1": 110, "symmetry": "Tu", "allowed_in": "infrared", "gruneisen_parameter": -2.8, "slope_cm-1_per_GPa": -4.5, "kinetic_energy_and_motion": "O 75%; bends V₂O₇ groups"}, {"frequency_cm-1": 111, "symmetry": "Tg", "allowed_in": "Raman", "gruneisen_parameter": null, "slope_cm-1_per_GPa": null, "kinetic_energy_and_motion": "O 100%; turns V₂O₇ groups"}, {"frequency_cm-1": 125, "symmetry": "Eu", "allowed_in": "neither Raman nor infrared", "gruneisen_parameter": -0.4, "slope_cm-1_per_GPa": -0.8, "kinetic_energy_and_motion": "O 51%, Ti 35%"}, {"frequency_cm-1": 142, "symmetry": "Tu", "allowed_in": "infrared", "gruneisen_parameter": 0.3, "slope_cm-1_per_GPa": 0.6, "kinetic_energy_and_motion": "Ti 50%, O 43%"}, {"frequency_cm-1": 171, "symmetry": "Tg", "allowed_in": "Raman", "gruneisen_parameter": -0.83, "slope_cm-1_per_GPa": -2.1, "kinetic_energy_and_motion": "O 94%"}, {"frequency_cm-1": 176, "symmetry": "Tu", "allowed_in": "infrared", "gruneisen_parameter": -0.96, "slope_cm-1_per_GPa": -2.5, "kinetic_energy_and_motion": "O 93%; bends V₂O₇ groups"}, {"frequency_cm-1": 189, "symmetry": "Eg", "allowed_in": "Raman", "gruneisen_parameter": -0.95, "slope_cm-1_per_GPa": -2.6, "kinetic_energy_and_motion": "O 70%, V 30%"}, {"frequency_cm-1": 200, "symmetry": "Ag", "allowed_in": "Raman", "gruneisen_parameter": 0.79, "slope_cm-1_per_GPa": 2.3, "kinetic_energy_and_motion": "O 89%; bends V₂O₇ groups"}, {"frequency_cm-1": 203, "symmetry": "Tg", "allowed_in": "Raman", "gruneisen_parameter": -0.96, "slope_cm-1_per_GPa": -2.9, "kinetic_energy_and_motion": "O 78%, V 22%; bends V₂O₇ groups"}, {"frequency_cm-1": 219, "symmetry": "Tu", "allowed_in": "infrared", "gruneisen_parameter": 3.24, "slope_cm-1_per_GPa": 10.4, "kinetic_energy_and_motion": "Ti 50%, O 45%; stretches Ti–O"}, {"frequency_cm-1": 228, "symmetry": "Eu", "allowed_in": "neither Raman nor infrared", "gruneisen_parameter": 2.75, "slope_cm-1_per_GPa": 9.2, "kinetic_energy_and_motion": "O 54%, Ti 39%; stretches Ti–O"}, {"frequency_cm-1": 248, "symmetry": "Tu", "allowed_in": "infrared", "gruneisen_parameter": 0.69, "slope_cm-1_per_GPa": 2.5, "kinetic_energy_and_motion": "O 48%, Ti 46%"}, {"frequency_cm-1": 256, "symmetry": "Tg", "allowed_in": "Raman", "gruneisen_parameter": 0.82, "slope_cm-1_per_GPa": 3.1, "kinetic_energy_and_motion": "O 59%, V 41%; turns V₂O₇ groups"}, {"frequency_cm-1": 268, "symmetry": "Tu", "allowed_in": "infrared", "gruneisen_parameter": 0.99, "slope_cm-1_per_GPa": 3.9, "kinetic_energy_and_motion": "O 59%, Ti 27%"}, {"frequency_cm-1": 270, "symmetry": "Ag", "allowed_in": "Raman", "gruneisen_parameter": 0.17, "slope_cm-1_per_GPa": 0.7, "kinetic_energy_and_motion": "O 98%; turns V₂O₇ groups"}, {"frequency_cm-1": 284, "symmetry": "Eg", "allowed_in": "Raman", "gruneisen_parameter": 0.31, "slope_cm-1_per_GPa": 1.3, "kinetic_energy_and_motion": "O 89%; bends V₂O₇ groups"}, {"frequency_cm-1": 288, "symmetry": "Tg", "allowed_in": "Raman", "gruneisen_parameter": -0.41, "slope_cm-1_per_GPa": -1.7, "kinetic_energy_and_motion": "O 82%, V 18%; bends V₂O₇ groups"}, {"frequency_cm-1": 297, "symmetry": "Tg", "allowed_in": "Raman", "gruneisen_parameter": 0.09, "slope_cm-1_per_GPa": 0.4, "kinetic_energy_and_motion": "O 79%, V 21%; bends V₂O₇ groups"}, {"frequency_cm-1": 297, "symmetry": "Au", "allowed_in": "neither Raman nor infrared", "gruneisen_parameter": 0.41, "slope_cm-1_per_GPa": 1.8, "kinetic_energy_and_motion": "Ti 54%, O 39%"}, {"frequency_cm-1": 303, "symmetry": "Tu", "allowed_in": "infrared", "gruneisen_parameter": 0.21, "slope_cm-1_per_GPa": 0.9, "kinetic_energy_and_motion": "O 93%; bends V₂O₇ groups"}, {"frequency_cm-1": 305, "symmetry": "Eu", "allowed_in": "neither Raman nor infrared", "gruneisen_parameter": -0.44, "slope_cm-1_per_GPa": -2.0, "kinetic_energy_and_motion": "O 94%; bends V₂O₇ groups"}, {"frequency_cm-1": 306, "symmetry": "Tu", "allowed_in": "infrared", "gruneisen_parameter": -0.21, "slope_cm-1_per_GPa": -0.9, "kinetic_energy_and_motion": "O 95%; bends V₂O₇ groups"}, {"frequency_cm-1": 347, "symmetry": "Tu", "allowed_in": "infrared", "gruneisen_parameter": 0.92, "slope_cm-1_per_GPa": 4.7, "kinetic_energy_and_motion": "O 75%, V 22%; bends V₂O₇ groups"}, {"frequency_cm-1": 357, "symmetry": "Eg", "allowed_in": "Raman", "gruneisen_parameter": 0.89, "slope_cm-1_per_GPa": 4.7, "kinetic_energy_and_motion": "O 77%, V 23%; bends V₂O₇ groups"}, {"frequency_cm-1": 361, "symmetry": "Eu", "allowed_in": "neither Raman nor infrared", "gruneisen_parameter": 1.11, "slope_cm-1_per_GPa": 5.9, "kinetic_energy_and_motion": "O 79%, V 15%; bends V₂O₇ groups"}, {"frequency_cm-1": 375, "symmetry": "Tu", "allowed_in": "infrared", "gruneisen_parameter": 0.99, "slope_cm-1_per_GPa": 5.5, "kinetic_energy_and_motion": "O 71%, V 18%; bends V₂O₇ groups"}, {"frequency_cm-1": 386, "symmetry": "Tg", "allowed_in": "Raman", "gruneisen_parameter": 0.94, "slope_cm-1_per_GPa": 5.3, "kinetic_energy_and_motion": "O 87%; bends V₂O₇ groups"}, {"frequency_cm-1": 388, "symmetry": "Au", "allowed_in": "neither Raman nor infrared", "gruneisen_parameter": 1.48, "slope_cm-1_per_GPa": 8.4, "kinetic_energy_and_motion": "O 61%, Ti 24%, V 15%; bends V₂O₇ groups"}, {"frequency_cm-1": 405, "symmetry": "Tu", "allowed_in": "infrared", "gruneisen_parameter": 1.36, "slope_cm-1_per_GPa": 8.1, "kinetic_energy_and_motion": "O 61%, Ti 28%; bends V₂O₇ groups"}, {"frequency_cm-1": 407, "symmetry": "Tg", "allowed_in": "Raman", "gruneisen_parameter": 0.96, "slope_cm-1_per_GPa": 5.8, "kinetic_energy_and_motion": "O 60%, V 40%; bends V₂O₇ groups"}, {"frequency_cm-1": 498, "symmetry": "Ag", "allowed_in": "Raman", "gruneisen_parameter": 0.35, "slope_cm-1_per_GPa": 2.6, "kinetic_energy_and_motion": "V 81%, O 19%; stretches V–O symmetrically"}, {"frequency_cm-1": 506, "symmetry": "Tg", "allowed_in": "Raman", "gruneisen_parameter": 0.36, "slope_cm-1_per_GPa": 2.7, "kinetic_energy_and_motion": "V 74%, O 26%; stretches V–O symmetrically"}, {"frequency_cm-1": 710, "symmetry": "Tu", "allowed_in": "infrared", "gruneisen_parameter": 0.78, "slope_cm-1_per_GPa": 8.1, "kinetic_energy_and_motion": "O 73%, V 23%; stretches V–O"}, {"frequency_cm-1": 715, "symmetry": "Au", "allowed_in": "neither Raman nor infrared", "gruneisen_parameter": 0.9, "slope_cm-1_per_GPa": 9.5, "kinetic_energy_and_motion": "O 74%, V 22%; stretches V–O"}, {"frequency_cm-1": 744, "symmetry": "Eg", "allowed_in": "Raman", "gruneisen_parameter": 0.99, "slope_cm-1_per_GPa": 10.8, "kinetic_energy_and_motion": "O 64%, V 36%; stretches V–O antisymmetrically"}, {"frequency_cm-1": 764, "symmetry": "Tg", "allowed_in": "Raman", "gruneisen_parameter": 0.95, "slope_cm-1_per_GPa": 10.7, "kinetic_energy_and_motion": "O 65%, V 35%; stretches V–O antisymmetrically"}, {"frequency_cm-1": 770, "symmetry": "Tu", "allowed_in": "infrared", "gruneisen_parameter": 0.68, "slope_cm-1_per_GPa": 7.7, "kinetic_energy_and_motion": "O 57%, V 38%; stretches V–O antisymmetrically"}, {"frequency_cm-1": 777, "symmetry": "Eu", "allowed_in": "neither Raman nor infrared", "gruneisen_parameter": 0.67, "slope_cm-1_per_GPa": 7.7, "kinetic_energy_and_motion": "O 56%, V 39%; stretches V–O antisymmetrically"}, {"frequency_cm-1": 783, "symmetry": "Tu", "allowed_in": "infrared", "gruneisen_parameter": 0.87, "slope_cm-1_per_GPa": 10.1, "kinetic_energy_and_motion": "O 58%, V 37%; stretches V–O antisymmetrically"}, {"frequency_cm-1": 972, "symmetry": "Tg", "allowed_in": "Raman", "gruneisen_parameter": 0.68, "slope_cm-1_per_GPa": 9.8, "kinetic_energy_and_motion": "O 91%; stretches V–O symmetrically"}, {"frequency_cm-1": 992, "symmetry": "Au", "allowed_in": "neither Raman nor infrared", "gruneisen_parameter": 0.35, "slope_cm-1_per_GPa": 5.2, "kinetic_energy_and_motion": "O 97%; stretches V–O"}, {"frequency_cm-1": 1000, "symmetry": "Tu", "allowed_in": "infrared", "gruneisen_parameter": null, "slope_cm-1_per_GPa": null, "kinetic_energy_and_motion": "O 96%; stretches V–O"}, {"frequency_cm-1": 1023, "symmetry": "Ag", "allowed_in": "Raman", "gruneisen_parameter": 0.65, "slope_cm-1_per_GPa": 9.8, "kinetic_energy_and_motion": "O 94%; stretches V–O symmetrically"}, {"frequency_cm-1": 1049, "symmetry": "Tg", "allowed_in": "Raman", "gruneisen_parameter": 0.55, "slope_cm-1_per_GPa": 8.5, "kinetic_energy_and_motion": "O 81%, V 19%; stretches V–O antisymmetrically"}], "bulk_modulus_GPa": 68}, "ground_state": {"method": "r²SCAN", "program": "dft", "energy_above_hull_meV_per_atom": 0, "magnetic_order": "none"}, "notes_on_the_results": {"notes": ["The lines at 111 and 1000 cm⁻¹ move too unevenly on the two sides to have a single slope. Squeezing and stretching give Grüneisen parameters of −1.64 and −3.65 at 111 cm⁻¹; 0.22 and 0.39 at 1000 cm⁻¹. Any other figure for such a line is the mean of the two sides', and counts as no value.", "In its harmonic spectrum, by frozen waves, a mode at Γ or on the zone's boundary is too soft, beside the calculation's noise, to be sure of its frequency or that it's real."]}, "run_times": {"this_property": ["r²SCAN relaxation in a fixed cell, 3 runs (40 atoms, 54 k-points): from 22 s (4 steps) to 29 s (5 steps) on 16 vCPUs (AMD EPYC), summing to 73 s.", "r²SCAN DFPT Γ-point phonons with their ground state, 3 runs (40 atoms, 32 k-points): 1.9 to 2.2 min each on 16 vCPUs (AMD EPYC), summing to 6.2 min.", "Together these used 2.0 vCPU-hours."]}}